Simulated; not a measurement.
{"formula": "GaSe", "space_group": "C2/m", "property": "Bader charges", "method": {"name": "r²SCAN+rVV10, with Bader's analysis of the density", "program": "our DFT code", "known_error": "In our tests on over 100 crystals, our DFT code's and VASP's mean charges of an element differed by 0.01 e in the median, and by about 0.3 e at most, in perchlorates, where our DFT code's match a calculation with all the electrons."}, "notes": ["A Bader charge is not an oxidation state: in a salt it's usually smaller, and in an alloy it also counts how the atoms share the space.", "Our own script averages the atoms' charges, and gives any maximum of the density on a bond between two like atoms of a non-metal or metalloid to those atoms."], "caution": "The crystal's structure or ground state is in some doubt; see the notes after the results.", "structure": {"cell": {"a": 10.127, "b": 3.778, "c": 5.438, "beta": 106.09}, "sites": [["Ga", "4i", 0.1099, 0, 0.4491], ["Se", "4i", 0.3323, 0, 0.7948]], "relaxed_in": "r²SCAN+rVV10", "starting_structure": "a calculated one from the Alexandria database"}, "values": {"mean_charges_e": {"Ga": 0.76, "Se": -0.76}, "mean_basin_volumes_Å3": {"Ga": 18.2, "Se": 31.8}}, "ground_state": {"method": "r²SCAN+rVV10", "program": "our DFT code", "energy_above_hull_meV_per_atom": 78, "magnetic_order": "none"}, "notes_on_the_results": {"notes": ["The remaining notes are on the crystal's structure and ground state.", "The crystal lies 78 meV per atom above another structure of this formula, a measured one (COD 2105478) in space group P-6m2.", "At its size, the gap in r²SCAN+rVV10 is typically 20 to 40% too narrow, by our tests, and can be under half the real one."]}, "run_times": {"this_property": ["Our DFT code, r²SCAN+rVV10 single point with Bader charges (4 atoms, 392 k-points): 15 s on 4 vCPUs (AMD EPYC)."]}}